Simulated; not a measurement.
{"formula": "Y2HfO5", "space_group": "Cmcm", "property": "Seebeck coefficient against doping and temperature", "of": {"carriers": "holes"}, "method": {"name": "Boltzmann equation at a constant relaxation time, on r²SCAN's bands with spin–orbit coupling", "program": "The DFT code and BoltzTraP2 26.3.1", "known_error": "In our only tests with gaps over 1 eV in r²SCAN, on three oxides and TiCoSb, whose gaps reach 2.2 eV, it fell short of all 14 measured coefficients, typically by a third. Our checks add no k-points between the lines that a note describes, so a value can occasionally be off by several times what they show, above all where many bands cross near an edge, as in a supercell."}, "notes": ["Each mass is that of one parabolic band with as many holes and the same conductivity or Seebeck coefficient.", "The values without an axis are for grains of all orientations side by side.", "While one sign of carrier conducts, the coefficient depends on how the relaxation time changes with energy, and not on its length. The second set of values has scattering in proportion to the density of states, which in doped crystals missed measurements by more, nearly always falling short, and sometimes had the wrong sign.", "Doping only moves the Fermi level in the static crystal's bands, which is crude at 10²¹ per cm³. Phonon drag and polarons are left out, and whether the crystal can be so doped or so heated isn't calculated.", "The remaining notes are on the crystal's structure and ground state.", "The gap in r²SCAN is typically 20 to 30% too narrow, by our tests."], "caution": "Some of these results are doubtful; see the notes after them.", "structure": {"cell": {"a": 4.091, "b": 11.187, "c": 10.835}, "sites": [["Y", "8f", 0, 0.1395, 0.0662], ["Hf", "4c", 0, 0.8232, 0.25], ["O", "4c", 0, 0.2654, 0.25], ["O", "8f", 0, 0.0486, 0.6191], ["O", "8f", 0, 0.2909, 0.5875]], "relaxed_in": "r²SCAN", "starting_structure": "a calculated one from the Materials Project"}, "values": {"net_doping_per_cm3": [1e+18, 1e+19, 1e+20, 1e+21], "seebeck_coefficient_microvolt_per_K": {"300 K": [656, 458, 266, 108], "600 K": [755, 557, 360, 175], "900 K": [806, 607, 410, 217]}, "seebeck_coefficient_with_scattering_by_density_of_states_microvolt_per_K": {"300 K": [590, 392, 200, 49], "600 K": [688, 490, 294, 117], "900 K": [746, 548, 350, 161]}, "seebeck_coefficient_by_axis_microvolt_per_K": {"a": {"300 K": [638, 441, 247, 81], "600 K": [740, 542, 346, 169], "900 K": [813, 615, 418, null]}, "b": {"300 K": [629, 431, 236, 60], "600 K": [712, 514, 316, 132], "900 K": [780, 582, 385, 200]}, "c": {"300 K": [668, 470, 278, 122], "600 K": [766, 568, 371, 183], "900 K": [808, 610, 412, 216]}}, "conductivity_over_relaxation_time_1e18_per_ohm_m_s": {"300 K": [0.013, 0.13, 1.3, 10], "600 K": [0.0097, 0.097, 0.96, 8.5], "900 K": [0.0074, 0.074, 0.74, 6.8]}, "conductivity_over_relaxation_time_by_axis_1e18_per_ohm_m_s": {"a": {"300 K": [0.0067, 0.067, 0.64, 4.4], "600 K": [0.0043, 0.043, 0.42, 3.4], "900 K": [0.0032, 0.032, 0.31, null]}, "b": {"300 K": [0.007, 0.07, 0.66, 4.1], "600 K": [0.0038, 0.038, 0.37, 2.7], "900 K": [0.0025, 0.025, 0.24, 2.0]}, "c": {"300 K": [0.025, 0.25, 2.5, 23], "600 K": [0.021, 0.21, 2.1, 19], "900 K": [0.017, 0.17, 1.6, 15]}}, "fermi_level_below_the_valence_band_top_eV": {"300 K": [-0.13, -0.07, -0.01, 0.08], "600 K": [-0.33, -0.21, -0.09, 0.05], "900 K": [-0.56, -0.38, -0.2, -0.01]}, "conductivity_mass_in_electron_masses": {"300 K": [2.2, 2.2, 2.2, 2.7], "600 K": [2.9, 2.9, 2.9, 3.3], "900 K": [3.8, 3.8, 3.8, 4.2]}, "seebeck_mass_in_electron_masses": {"300 K": [3.5, 3.5, 3.6, 3.9], "600 K": [3.8, 3.8, 3.8, 3.9], "900 K": [3.7, 3.7, 3.7, 3.7]}, "highest_power_factor_over_relaxation_time_1e10_W_per_m_K2_s": {"300 K": 13, "600 K": 26, "900 K": 32}, "doping_at_that_power_factor_per_cm3": {"300 K": 6e+20, "600 K": 1e+21, "900 K": 1e+21}, "seebeck_coefficient_at_that_power_factor_microvolt_per_K": {"300 K": 141, "600 K": 175, "900 K": 217}, "gap_of_these_bands_eV": 4.75}, "ground_state": {"method": "r²SCAN", "program": "dft", "energy_above_hull_meV_per_atom": 50, "magnetic_order": "none"}, "notes_on_the_results": {"notes": ["The bands have a gap of 4.75 eV, against a gap of 4.74 eV without spin–orbit coupling.", "Within 0.3 eV of their top, the valence bands have maxima at a point near k = (0.33, 0, 0) (2 valleys), at Γ (one valley, 0.17 eV lower), at a point near k = (0.25, 1, 0.06) (2 valleys, 0.29 eV lower) and at a point near k = (0, 0, 0.28) (2 valleys, 0.30 eV lower). Here k is in the reciprocal axes of the conventional cell. Valleys with a barrier of under 15 meV between them count as one. Where two bands cross, the interpolation can make the crossing look like a valley.", "The sums count the calculated bands' states within 1.2 eV of the band edges, with BoltzTraP2's limit on the Fermi function's argument (fd._FD_XMAX) set to 60. For the second set, our script finds the mean squared velocity at each energy in bins of 0.005 meV, on up to eight randomly shifted k-meshes.", "BoltzTraP2 interpolated the bands from 436 k-points that symmetry leaves distinct, and misses further points near the edges by about 1 meV. The crystal's lattice planes lie up to 10.8 Å apart, so each k-point near a band edge was put on a line of 12 across the zone, at right angles to those planes. As a check, the sums were repeated with lines of half as many, and with a Fourier series that is smoother from one line to the next, each time with other random shifts. That changes the given tables of Seebeck coefficients and conductivities by 5% or less, with a coefficient's size taken as at least 86 μV/K and at most 500. Any that it changes by over 5%, or doesn't give, is null, as is an axis's coefficient wherever its conductivity is. So is any mass or power factor that rests on one, or itself changes by over 10%, or whose best doping isn't settled.", "The highest power factor is sought among the dopings of 10¹⁷ to 10²¹ per cm³ that give the coefficient the carriers' own sign, and leave the Fermi level within 0.5 eV of the gap. At 600 and 900 K it is still rising at one of those limits.", "The remaining notes are on the crystal's structure and ground state.", "Another structure of this formula, one from the Materials Project in space group Pnma, lies 18 meV per atom below the crystal."]}, "run_times": {"this_property": ["r²SCAN+SOC single point with band energies, 3 runs (16 atoms, 48 k-points): from 17 s (bands at 27 k-points) to 51 s (bands at 147 k-points) on 16 vCPUs (AMD EPYC), summing to 90 s.", "r²SCAN+SOC single point with band energies, 2 runs (16 atoms, 48 k-points, bands at 134 k-points): 52 to 88 s each on 16 vCPUs (Intel Xeon).", "BoltzTraP2, band interpolation and Boltzmann transport, 3 runs (16 atoms, 16 bands): from 26 s to 31 s (both of those: 436 irreducible k-points) on 4 vCPUs (AMD EPYC), summing to 85 s.", "BoltzTraP2, band interpolation and search for valleys (16 atoms, 16 bands, 174 irreducible k-points): 4 s on 4 vCPUs (Intel Xeon).", "Together these used 67 vCPU-minutes."]}}